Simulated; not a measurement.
{"formula": "FeZrF6", "space_group": "Immm", "property": "relaxed structure and formation energy", "method": {"name": "r²SCAN+U (U = 2.5 eV on Fe)", "program": "dft", "known_error": "On oxides and halides with a U in our tests, it missed measured formation enthalpies by 0.03 eV per atom and volumes by 1% on average. Its competing phases and elements may have used any of our builds. Put on one zero, their energies agreed within 0.13 meV per atom in nine of ten, but about one magnetic run in fifty ended in another state."}, "notes": ["The hull is built from a list of measured and predicted phases of these elements, in the same method. Most of those were relaxed by a learned potential and then loosely by DFT, which in a few left the potential's cell as it was.", "The energies of the metals with a U, and of O₂, F₂ and Cl₂, each have a shift that is fitted to measured formation enthalpies.", "In our tests on fluorides of Cr and Co, the method favoured the metal's higher valence by about 0.2 eV per metal atom, which bears on the energy above the hull.", "A label such as F1 counts that element's sites, in the structure's order.", "The formation energy is relative to Fe's fitted energy, ω-Zr (not its usual form) and F₂'s fitted energy.", "Its gap is called direct or indirect in the zone of the magnetic cell, which is twice as large as the crystal's primitive cell and folds its bands.", "In our tests on five chlorides and bromides, the gap in r²SCAN with a U was up to 1.5 eV too narrow. We have tested no fluoride, whose gap may be several eV too narrow.", "r²SCAN+U can choose the wrong magnetic order, or give one to a crystal that really has none.", "With a U, an order of the d orbitals can distort a crystal far more than it really does."], "caution": "Some of these results are doubtful; see the notes after them.", "structure": {"cell": {"a": 5.681, "b": 5.828, "c": 8.191}, "sites": [["Fe", "2a", 0, 0, 0], ["Zr", "2c", 0.5, 0.5, 0], ["F", "4i", 0, 0, 0.255], ["F", "8n", 0.2492, 0.2553, 0]], "relaxed_in": "r²SCAN+U (U = 2.5 eV on Fe)", "before_relaxation": {"source": "a calculated one from the Materials Project", "space_group": "Fm-3m", "cell": {"a": 8.214}, "sites": [["Fe", "4a", 0, 0, 0], ["Zr", "4b", 0.5, 0.5, 0.5], ["F", "24e", 0.2504, 0, 0]]}}, "values": {"formation_energy_eV_per_atom": -3.468, "energy_above_hull_meV_per_atom": 22, "band_gap_eV": 3.08, "gap_is_direct": false, "least_direct_gap_eV": 3.12, "density_g_per_cm3": 3.2, "volume_Å3_per_atom": 16.95, "magnetic_order": "antiferromagnetic", "kind_of_order_is_decided_in_this_method": true, "net_moment_μB_per_formula_unit": 0.0, "dimensions_of_bonding": 3, "is_polar": false, "nearest_neighbours_Å": {"Zr–F": 2.01, "Fe–F": 2.05}, "neighbours": {"Fe": "6 F (4 at 2.05 and 2 at 2.09 Å) [FeF₆ octahedron]", "Zr": "6 F (2 at 2.01 and 4 at 2.02 Å) [ZrF₆ octahedron]", "F1": "1 Zr at 2.01 Å and 1 Fe at 2.09 Å (Zr–F–Fe 180°)", "F2": "1 Zr at 2.02 Å and 1 Fe at 2.05 Å (Zr–F–Fe 179°)"}, "lowest_mixture_of_other_formulas": [{"formula": "ZrF4", "space_group": "P2_1/c", "share_of_atoms": 0.625, "formation_energy_eV_per_atom": -4.062, "structure_is_from": "the Materials Project"}, {"formula": "FeF2", "space_group": "P4_2/mnm", "share_of_atoms": 0.375, "formation_energy_eV_per_atom": -2.537, "structure_is_from": "the Materials Project"}], "energy_above_that_mixture_meV_per_atom": 22}, "notes_on_the_results": {"notes": ["A learned potential took the relaxation's first steps, and DFT finished it. Its relaxation looked for no distortion of lower symmetry, except any that an order of spins or orbitals brings. A separate calculation of its harmonic phonons, in the same method, gave an imaginary mode. That may mean that the crystal would distort at 0 K, but in a metal or a magnet it can also be only an error of that calculation. These values are for the structure as given.", "The crystal's relaxation began in space group Fm-3m with 8 atoms in the primitive cell, and didn't keep that symmetry.", "Through its 6 F, Fe shares corners with 6 Zr. Through its 6 F, Zr shares corners with 6 Fe.", "Another structure of this formula, one from the Materials Project in space group P-1, lies 1 meV per atom below the crystal, which counts as a tie, and its volume is about 6% smaller.", "Occupations of the d shells' natural orbitals, out of 1 for each spin, with U = 2.5 eV on Fe: Fe, majority 1.00 × 3, 0.99 × 2 and minority 0.99, 0.08, 0.06, 0.02 × 2.", "The electrons with a U may settle in several states, and this is the lowest that a search found in this cell. The orbitals with a U have less symmetry than the starting structure, and the atoms were free to follow."]}, "run_times": {"relaxation_and_ground_state": ["r²SCAN+U single point, 2 runs (8 atoms, 4×4×4 k-mesh, spin-polarised): 5 to 9 s each on 4 vCPUs (AMD EPYC).", "r²SCAN+U search for the lowest filling of the orbitals, 3 runs (spin-polarised, light settings): from 8 s (16 atoms, 15 k-points) to 30 s (8 atoms, 16 k-points) on 4 vCPUs (AMD EPYC), summing to 51 s.", "r²SCAN+U single point, 14 runs: from 7 s (8 atoms, 4×4×4 k-mesh, light settings) to 21 s (16 atoms, 32 k-points, spin-polarised, light settings) on 4 vCPUs (AMD EPYC), summing to 2.7 min.", "r²SCAN+U relaxation, 3 runs (8 atoms, 4×4×4 k-mesh, spin-polarised): from 12 s (5 steps) to 18 s (6 steps) on 4 vCPUs (AMD EPYC), summing to 42 s.", "r²SCAN+U relaxation, 3 runs (spin-polarised, 2 steps): from 11 s (8 atoms, 300 k-points) to 23 s (16 atoms, 192 k-points) on 16 vCPUs (AMD EPYC), summing to 46 s.", "r²SCAN+U single point with band energies, 2 runs (16 atoms, 192 k-points, spin-polarised): 17 s (bands at 18 k-points) and 29 s (bands at 80 k-points) on 16 vCPUs (AMD EPYC).", "Together these used 42 vCPU-minutes."]}}